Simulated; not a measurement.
{"formula": "Sr2PdPtO6", "space_group": "R-3", "property": "orbital make-up of the electronic states", "method": {"name": "r²SCAN, with Löwdin's projections of the states", "program": "our DFT code", "known_error": "In our tests on 61 crystals, our DFT code and VASP agreed within 0.05 eV on a centre and 1 point on a share nine times in ten, but another choice of orbitals often changes a share by 10 to 60% of itself, and typically moves a centre by 0.1 eV, or by 0.3 for an early metal's d and 0.7 for a metal's p."}, "notes": ["Our DFT code projects the states on free atoms' orbitals, made orthogonal by Löwdin's method, and our own script averages over energy, so counts and shares are approximate.", "A shell's centre is the mean energy of the middle 80% of its filled states, over all its element's atoms, and its marks are the means around their 10% and 90% points. Its count includes its share of the bonds, so a formally empty shell has one too.", "What a shell has below the lowest energy that is counted, as in the 2s bands of N, O and F, is left out, so its count can be short.", "Energies are from the valence-band top, and states are counted down to −12 eV. A shell may have gaps between its marks, so its centre is a mean and needn't be a level. Weight in a distant band can pull a mark far out, and the centre too.", "The shares of the highest filled and the lowest empty state are means over any states that are degenerate with them. Those within 0.3 eV can differ, since a flatter band nearby can outweigh that state.", "The rest of the states lies in shells that aren't named, such as most elements' outer s, or in no orbital, as between the atoms. Most metals' empty p shells aren't projected on, so their neighbours' counts and shares take in part of that weight.", "The empty d shell of Sr is projected on for the shares, and not for the counts.", "The d shell of Sr is wide enough to take in part of the neighbours' states, so its weight in the filled states can be too high.", "These states are calculated without spin–orbit coupling, which would split Pt 5d."], "caution": "The crystal's structure or ground state is in some doubt; see the notes after the results.", "structure": {"cell": {"a": 5.715, "c": 13.176}, "sites": [["Sr", "6c", 0, 0, 0.2501], ["Pd", "3a", 0, 0, 0], ["Pt", "3b", 0, 0, 0.5], ["O", "18f", 0.0026, 0.4229, 0.2498]], "relaxed_in": "r²SCAN", "starting_structure": "a calculated one from the Alexandria database"}, "values": {"filled_shells": {"Pd 4d": {"electrons_per_atom": 8.0, "centre_eV": -3.85, "lower_mark_eV": -6.4, "upper_mark_eV": -0.9}, "Pt 5d": {"electrons_per_atom": 7.5, "centre_eV": -4.03, "lower_mark_eV": -6.7, "upper_mark_eV": -0.3}, "O 2p": {"electrons_per_atom": 5.0, "centre_eV": -2.92, "lower_mark_eV": -6.1, "upper_mark_eV": -0.7}}, "shares_within_0.3_eV_of_the_valence_band_top_percent": {"O 2p": 57, "Pt 5d": 30, "Pd 4d": 8, "Sr 4d": 3, "the rest": 3}, "shares_within_0.3_eV_of_the_conduction_band_bottom_percent": {"O 2p": 43, "Pd 4d": 25, "Pt 5d": 22, "Sr 4d": 2, "the rest": 8}, "shares_of_the_highest_filled_state_percent": {"O 2p": 56, "Pt 5d": 26, "Pd 4d": 15, "the rest": 4}, "shares_of_the_lowest_empty_state_percent": {"O 2p": 44, "Pt 5d": 28, "Pd 4d": 19, "Sr 4d": 3, "the rest": 7}}, "ground_state": {"method": "r²SCAN", "program": "our DFT code", "energy_above_hull_meV_per_atom": 55, "magnetic_order": "none"}, "notes_on_the_results": {"notes": ["The remaining notes are on the crystal's structure and ground state.", "The crystal's relaxation began in space group R3 with 10 atoms in the primitive cell, and ended within 0.03 Å of the higher symmetry of space group R-3.", "In r²SCAN, a gap as narrow as this crystal's is often half the real one, or less."]}, "run_times": {"this_property": ["Our DFT code, r²SCAN single point with density of states, 2 runs (10 atoms, 7×7×7 k-mesh, 12×12×12 k-mesh for the density of states): 23 to 24 s each on 16 vCPUs (AMD EPYC).", "Of these, the runs added for the analysis of the shells (methods run: r²SCAN) used 6.4 vCPU-minutes.", "Of these, the runs added for the analysis of the band edges (methods run: r²SCAN) used 6.1 vCPU-minutes.", "A calculation may also rest on runs that weren't added for it."]}}